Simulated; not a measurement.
{"material": "P6/mmm YGa₂(10-11) on Aem2 Ta₃S₂(010)", "family": "joints between two conductors", "design": {"substrate": "Ta3S2", "film": "YGa2", "fit": 1}, "method": "One abrupt interface between two stoichiometric slabs in vacuum, at 0 K, with the film strained to the substrate. Indices are on the axes of each space group's standard setting. Each crystal was relaxed beforehand in r²SCAN+rVV10 in VASP. The learned potential PET-MAD ranked its faces and endings, and with D3 chose the arrangement, and but for magnetic metals and some other magnets set the film's thinning and inner displacements and each slab's far face, which DFT holds as they are. r²SCAN+rVV10 in our DFT code (PAW, 480 eV, dipole correction) relaxed up to 6 Å on each side of the interface, and the same atoms of each slab alone, for up to three pairs of endings. The values are those of the pair with the highest work of separation less the cost of its two cuts, which is the potential's less what the bare slabs gain in DFT.", "check_against_measurements": {"summary": "The works were compared with published values for 30 pairs. The 6 pairs of solid elements, whose values rest on estimated surface energies, were 0.27 J/m² off (root mean square), but the 24 of a metal on a carbide, nitride or boride, mostly measured as liquid drops and then raised by 28% (the median by which the solid metals' calculated surface energies exceed their liquids' measured surface tensions), were 1.3 J/m² too high on average, and their differences hardly beat predicting none (1.15 against 1.26 J/m²). The work functions of 41 faces, nearly all of elements, were 0.31 eV off, and 0.11 eV too low on average. Works between other compounds, and the distance, are unchecked. About a fifth of the library was added after this comparison: most of its magnets, ordered alloys and semimetals, every crystal of over 24 atoms, and those with Pr, Nd or a noble gas.", "properties": {"work of separation": {"bar": "missed, with an error in a change of 1.18 J/m², against a bar of 0.45 and 1.44 for predicting no change", "least_change_taken_as_resolved": "1.45 J/m²"}, "contact potential": {"bar": "missed, with an error in a change of 0.41 eV, against a bar of 0.30 and 0.82 for predicting no change", "least_change_taken_as_resolved": "0.45 eV"}}}, "warnings": ["Nothing tests how far the two crystals would react in time, or whether this interface could be grown. Other faces, endings or oxygen contents can give very different values."], "substrate": {"formula": "Ta3S2", "space_group": "Aem2", "lattice_lengths_A": [7.476, 17.226, 5.619], "face": "(010)", "cells_in_the_ending": 1, "outer_planes_before_relaxing": "S₂, Ta₂S₂ at 1.2 Å, Ta₂ at 2.2 Å", "on_the_relaxed_bare_face": "each element's outermost atom lies at a depth of 0.0 Å for S and 1.3 Å for Ta", "bare_work_function_eV": 4.94}, "film": {"formula": "YGa2", "space_group": "P6/mmm", "lattice_lengths_A": [4.164, 4.164, 4.111], "face": "(10-11)", "cells_in_the_ending": 1, "outer_planes_before_relaxing": "Ga, Y at 0.5 Å, Ga at 0.9 Å, Ga at 2.7 Å", "on_the_relaxed_bare_face": "each element's outermost atom lies at a depth of 0.0 Å for Ga and 0.5 Å for Y", "note": "The lattice lengths are the unstrained crystal's, and the bare levels the strained film's.", "bare_work_function_eV": 4.16}, "fit": "4 cells of YGa₂(10-11) on 2 of Ta₃S₂(010), with [11-2-3] along [001], in 84.0 Å² and 140 atoms; the film is strained by −3.7% and −4.2% in the plane and +3.3% along its normal", "values": {"work_of_separation_J_per_m2": 0.85, "shortest_distance_across_A": 2.39, "contact_potential_eV": -0.78}, "standard_errors": {}, "definitions": {"work_of_separation_J_per_m2": "The energy to part the interface into two relaxed slabs, with the film still strained.", "shortest_distance_across_A": "The shortest distance between an atom of the substrate and one of the film.", "contact_potential_eV": "The film's work function less the substrate's, on the bare faces that join."}, "search": ["the learned potential PET-MAD, with D3's dispersion, relaxed 32 placings, and has a work of separation of 1.12 J/m² for this one", "Ta₃S₂ ends, before relaxing and in one cell of its face, in S₂, Ta₂S₂ at 1.2 Å, Ta₂ at 2.2 Å", "YGa₂ ends, before relaxing and in one cell of its face, in Ga, Y at 0.5 Å, Ga at 0.9 Å, Ga at 2.7 Å"], "other_endings": [], "bonding": "shortest distance across 2.39 Å (Ga–S, the film's atom first); contacts within 1.17 times their covalent radii and 0.7 Å of both atoms' shortest: Ga–S 3.6 per nm² at 2.39–2.49 Å, Y–S 8.3 per nm² at 2.76–3.28 Å, Ga–Ta 2.4 per nm² at 3.11–3.15 Å", "structure": {"cell_A": [[5.619, 0.0, 0.0], [0.0, 14.953, 0.0], [0.0, 0.0, 43.2]], "symbols": "S S Ta Ta S S Ta Ta Ta Ta Ta Ta Ta Ta S S Ta Ta S S S S Ta Ta S S Ta Ta Ta Ta Ta Ta Ta Ta S S Ta Ta S S S S Ta Ta S S Ta Ta Ta Ta Ta Ta Ta Ta S S Ta Ta S S S S Ta Ta S S Ta Ta Ta Ta Ta Ta Ta Ta S S Ta Ta S S Ga Y Ga Ga Y Ga Ga Y Ga Ga Y Ga Ga Y Ga Ga Y Ga Ga Y Ga Ga Y Ga Ga Y Ga Ga Y Ga Ga Y Ga Ga Y Ga Ga Y Ga Ga Y Ga Ga Y Ga Ga Y Ga Ga Y Ga Ga Y Ga Ga Y Ga Ga Y Ga", "substrate_atoms": 80, "positions_from_the_learned_potential_A": [[0.6, 6.31, 6.8], [3.41, 1.16, 6.81], [4.2, 6.74, 8.12], [1.39, 0.73, 8.12], [3.5, 4.42, 8.09], [0.7, 3.05, 8.09], [1.39, 5.37, 9.02], [4.2, 2.11, 9.02], [5.57, 7.44, 10.49], [2.76, 0.04, 10.5], [4.11, 4.89, 10.45], [1.3, 2.59, 10.45], [4.25, 2.1, 11.89], [1.44, 5.38, 11.89], [0.71, 3.11, 12.76], [3.52, 4.37, 12.76], [1.4, 0.78, 12.91], [4.21, 6.69, 12.91], [3.51, 1.29, 14.07], [0.7, 6.19, 14.07], [3.51, 6.19, 15.46], [0.7, 1.29, 15.46], [1.4, 6.69, 16.62], [4.21, 0.78, 16.62], [0.71, 4.37, 16.76], [3.52, 3.11, 16.76], [4.25, 5.38, 17.64], [1.44, 2.1, 17.64], [2.78, 7.43, 19.05], [5.58, 0.05, 19.04], [1.31, 4.87, 19.08], [4.11, 2.63, 19.11], [1.44, 2.14, 20.46], [4.23, 5.36, 20.5], [3.51, 3.09, 21.49], [0.69, 4.37, 21.4], [4.29, 0.76, 21.49], [1.44, 6.69, 21.46], [0.85, 1.19, 22.66], [3.53, 6.29, 22.77], [0.6, 13.79, 6.8], [3.41, 8.64, 6.81], [4.2, 14.22, 8.12], [1.39, 8.21, 8.12], [3.5, 11.9, 8.09], [0.7, 10.53, 8.09], [1.39, 12.85, 9.02], [4.2, 9.58, 9.02], [5.57, 14.91, 10.49], [2.76, 7.51, 10.5], [4.11, 12.36, 10.45], [1.3, 10.06, 10.45], [4.25, 9.58, 11.89], [1.44, 12.85, 11.89], [0.71, 10.59, 12.76], [3.52, 11.84, 12.76], [1.4, 8.26, 12.91], [4.21, 14.17, 12.91], [3.51, 8.77, 14.07], [0.7, 13.66, 14.07], [3.51, 13.66, 15.46], [0.7, 8.77, 15.46], [1.4, 14.17, 16.62], [4.21, 8.26, 16.62], [0.71, 11.84, 16.76], [3.52, 10.59, 16.76], [4.25, 12.85, 17.64], [1.44, 9.58, 17.64], [2.78, 14.92, 19.04], [5.6, 7.51, 19.04], [1.29, 12.32, 19.11], [4.12, 10.08, 19.08], [1.42, 9.6, 20.49], [4.22, 12.82, 20.48], [3.51, 10.54, 21.41], [0.67, 11.85, 21.53], [4.26, 8.23, 21.43], [1.41, 14.17, 21.36], [0.74, 8.71, 22.71], [3.4, 13.68, 22.66], [1.6, 6.89, 36.4], [4.18, 8.05, 35.91], [1.37, 9.12, 35.48], [3.99, 5.99, 33.73], [1.2, 7.05, 33.12], [4.08, 8.09, 32.6], [2.48, 8.7, 30.94], [3.96, 6.0, 30.38], [1.22, 7.04, 29.82], [5.29, 7.69, 28.09], [2.57, 8.68, 27.72], [3.98, 5.95, 27.03], [2.11, 6.56, 25.66], [3.75, 4.04, 24.53], [2.03, 8.84, 24.87], [3.0, 10.63, 36.4], [5.59, 11.79, 35.91], [2.78, 12.85, 35.48], [5.39, 9.73, 33.73], [2.6, 10.79, 33.12], [5.49, 11.83, 32.6], [3.89, 12.44, 30.94], [5.37, 9.74, 30.38], [2.63, 10.78, 29.82], [1.04, 11.31, 28.1], [3.96, 12.42, 27.69], [5.29, 9.79, 26.81], [3.93, 10.22, 24.66], [5.06, 7.51, 24.79], [3.58, 12.55, 24.8], [4.41, 14.37, 36.4], [1.37, 0.58, 35.91], [4.18, 1.64, 35.48], [1.18, 13.47, 33.73], [4.01, 14.53, 33.12], [1.27, 0.61, 32.6], [5.29, 1.22, 30.94], [1.15, 13.48, 30.38], [4.03, 14.52, 29.82], [2.49, 0.23, 28.12], [5.37, 1.24, 27.57], [1.11, 13.49, 27.2], [5.32, 14.05, 25.36], [0.93, 11.47, 24.37], [4.85, 1.36, 24.52], [0.19, 3.16, 36.4], [2.78, 4.32, 35.91], [5.59, 5.38, 35.48], [2.58, 2.25, 33.73], [5.41, 3.31, 33.12], [2.68, 4.35, 32.6], [1.08, 4.96, 30.94], [2.56, 2.26, 30.38], [5.44, 3.3, 29.82], [3.79, 3.89, 28.19], [1.09, 4.9, 27.73], [2.6, 2.29, 26.86], [0.87, 3.04, 25.32], [2.31, 0.18, 24.76], [0.87, 5.11, 24.07]], "relaxed_positions_A": [[0.6, 6.31, 6.8], [3.41, 1.16, 6.81], [4.2, 6.74, 8.12], [1.39, 0.73, 8.12], [3.5, 4.42, 8.09], [0.7, 3.05, 8.09], [1.39, 5.37, 9.02], [4.2, 2.11, 9.02], [5.57, 7.44, 10.49], [2.76, 0.04, 10.5], [4.11, 4.89, 10.45], [1.3, 2.59, 10.45], [4.25, 2.1, 11.89], [1.44, 5.38, 11.89], [0.71, 3.11, 12.76], [3.52, 4.37, 12.76], [1.4, 0.78, 12.91], [4.21, 6.69, 12.91], [3.51, 1.29, 14.07], [0.7, 6.19, 14.07], [3.51, 6.19, 15.46], [0.7, 1.29, 15.46], [1.4, 6.69, 16.62], [4.21, 0.78, 16.62], [0.71, 4.37, 16.76], [3.52, 3.11, 16.76], [4.25, 5.38, 17.64], [1.44, 2.1, 17.64], [2.81, 7.43, 19.06], [5.62, 0.04, 19.05], [1.32, 4.89, 19.06], [4.12, 2.61, 19.1], [1.46, 2.12, 20.49], [4.25, 5.37, 20.5], [3.52, 3.1, 21.5], [0.71, 4.36, 21.37], [4.3, 0.78, 21.49], [1.45, 6.67, 21.49], [0.85, 1.2, 22.67], [3.56, 6.29, 22.76], [0.6, 13.79, 6.8], [3.41, 8.64, 6.81], [4.2, 14.22, 8.12], [1.39, 8.21, 8.12], [3.5, 11.9, 8.09], [0.7, 10.53, 8.09], [1.39, 12.85, 9.02], [4.2, 9.58, 9.02], [5.57, 14.91, 10.49], [2.76, 7.51, 10.5], [4.11, 12.36, 10.45], [1.3, 10.06, 10.45], [4.25, 9.58, 11.89], [1.44, 12.85, 11.89], [0.71, 10.59, 12.76], [3.52, 11.84, 12.76], [1.4, 8.26, 12.91], [4.21, 14.17, 12.91], [3.51, 8.77, 14.07], [0.7, 13.66, 14.07], [3.51, 13.66, 15.46], [0.7, 8.77, 15.46], [1.4, 14.17, 16.62], [4.21, 8.26, 16.62], [0.71, 11.84, 16.76], [3.52, 10.59, 16.76], [4.25, 12.85, 17.64], [1.44, 9.58, 17.64], [2.81, 14.92, 19.05], [5.62, 7.51, 19.06], [1.3, 12.34, 19.1], [4.12, 10.06, 19.07], [1.44, 9.59, 20.5], [4.24, 12.83, 20.5], [3.52, 10.56, 21.41], [0.67, 11.85, 21.55], [4.27, 8.24, 21.45], [1.4, 14.16, 21.39], [0.76, 8.7, 22.71], [3.44, 13.71, 22.65], [1.55, 6.92, 36.44], [4.13, 8.08, 35.95], [1.32, 9.15, 35.52], [3.94, 6.02, 33.77], [1.14, 7.08, 33.16], [4.03, 8.12, 32.64], [2.43, 8.73, 30.99], [3.91, 6.03, 30.42], [1.17, 7.07, 29.86], [5.26, 7.72, 28.11], [2.5, 8.71, 27.74], [3.87, 6.02, 27.17], [2.16, 6.6, 25.64], [3.73, 4.08, 24.62], [2.01, 8.87, 24.86], [2.95, 10.66, 36.44], [5.53, 11.82, 35.95], [2.72, 12.88, 35.52], [5.34, 9.76, 33.77], [2.55, 10.82, 33.16], [5.43, 11.86, 32.64], [3.84, 12.47, 30.99], [5.31, 9.77, 30.42], [2.57, 10.81, 29.86], [0.97, 11.36, 28.16], [3.89, 12.48, 27.68], [5.24, 9.82, 26.87], [3.95, 10.21, 24.65], [5.05, 7.5, 24.83], [3.59, 12.54, 24.73], [4.35, 14.4, 36.44], [1.32, 0.61, 35.95], [4.13, 1.67, 35.52], [1.13, 13.5, 33.77], [3.95, 14.55, 33.16], [1.22, 0.64, 32.64], [5.24, 1.25, 30.99], [1.1, 13.51, 30.42], [3.98, 14.55, 29.86], [2.45, 0.23, 28.14], [5.31, 1.26, 27.62], [1.07, 13.51, 27.19], [5.25, 14.11, 25.39], [0.91, 11.53, 24.53], [4.82, 1.4, 24.49], [0.14, 3.19, 36.44], [2.72, 4.34, 35.95], [5.53, 5.41, 35.52], [2.53, 2.28, 33.77], [5.36, 3.34, 33.16], [2.62, 4.38, 32.64], [1.03, 4.99, 30.99], [2.5, 2.29, 30.42], [5.38, 3.33, 29.86], [3.77, 3.9, 28.19], [1.03, 4.95, 27.72], [2.53, 2.3, 26.93], [0.85, 3.04, 25.36], [2.3, 0.18, 24.79], [0.87, 5.13, 24.18]], "largest_force_eV_per_A": 0.059}, "run_times": ["structure search with the learned potential PET-MAD and D3 (140 atoms): 248 s on 16 vCPUs (AMD EPYC).", "r²SCAN+rVV10 relaxation of a slab in our DFT code, 3 runs (60 to 140 atoms): 68 to 505 s each on 16 vCPUs (AMD EPYC).", "r²SCAN+rVV10 single point of a slab in our DFT code, 3 runs (60 to 140 atoms): 37 to 196 s each on 16 vCPUs (AMD EPYC, Intel Xeon)."]}